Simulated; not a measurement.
{"formula": "Mg6ZnSb", "space_group": "Amm2", "property": "optical response and colour of a metal", "method": {"name": "r²SCAN", "program": "dft", "known_error": "In our tests on 21 metals, its reflectance near 633 nm missed the measured one by 4 percentage points in the median, but by 19 to 28 in copper, TiN and AuAl₂, and in an earlier test by 38 in VN."}, "notes": ["The spectrum is that of independent particles, without local fields or spin–orbit coupling. The free electrons' damping isn't calculated, but taken as 0.1 eV. The transitions between bands are smeared by 0.1 eV, and their lifetimes, which would smooth peaks and dips, are left out.", "A reflectance is a flat surface's at normal incidence, and the colour is that of its mirror reflection in daylight. They and ε are means over polarisations. The film is free-standing and has that mean ε, and the sunlight is AM1.5G. The sphere is far smaller than the wavelength, and a value for a range is a mean over photon energy.", "The lowest plasmon is taken as the first energy at which ε₁ rises through zero with an ε₂ under 2, or under 5 if that zero is sharp. The strongest peak of energy loss can lie far higher. Over 8 eV ε₁ often grazes zero, so the plasmon can be many eV wide, and another zero could have counted. Its energy hasn't been tested against measurement."], "caution": "The crystal's structure or ground state is in some doubt; see the notes after the results.", "values": {"unscreened_plasma_energy_of_free_electrons_eV": 4.6, "least_unscreened_plasma_energy_over_polarisations_eV": 3.84, "polarisation_of_plasmon_and_onset": "along a", "lowest_plasmon_eV": 12.26, "interband_onset_eV": null, "reflectance_percent": {"450 nm": 81, "550 nm": 80, "633 nm": 77, "650 nm": 76}, "permittivity_at_633_nm": {"ε1": -24, "ε2": 33}, "interband_ε2": {"0.5 eV": 97, "0.75 eV": 82, "1 eV": 93, "1.25 eV": 64, "1.5 eV": 46, "2 eV": 32, "3 eV": 8.1, "5 eV": 1.7}, "plasmonic_quality_−ε1/ε2_at_633_nm": 0.73, "colour_CIELAB": {"L*": 91, "a*": -1, "b*": -1, "C*": 2}, "sunlight_absorbed_by_an_opaque_piece_percent": 22, "daylight_through_a_10_nm_film_percent": 13, "width_of_hyperbolic_range_eV": 0.0, "absorption_of_a_small_sphere_in_water_um2_per_um3": {"400 to 700 nm": 7.4, "700 to 1350 nm": 2.1}, "mean_interband_ε2_from_800_to_2500_nm": 76}, "structure": {"cell": {"a": 5.147, "b": 6.131, "c": 10.945}, "sites": [["Mg", "2a", 0, 0, 0], ["Mg", "2b", 0.5, 0, 0.1711], ["Mg", "4d", 0, 0.2508, 0.2463], ["Mg", "4e", 0.5, 0.243, 0.4277], ["Zn", "2a", 0, 0, 0.4662], ["Sb", "2b", 0.5, 0, 0.678]], "relaxed_in": "r²SCAN", "starting_structure": "a calculated one from the Alexandria database"}, "ground_state": {"method": "r²SCAN", "program": "dft", "energy_above_hull_meV_per_atom": 141, "magnetic_order": "none"}, "notes_on_the_results": {"notes": ["The free electrons' plasma energy is 4.60 eV (5.3 along a, 3.8 along b and 4.6 along c). The plasmon is given for light polarised along a, where the crystal conducts best. With the transitions between bands, the lowest plasmon lies at 12.26 eV, where that polarisation's ε₁ rises through zero and ε₂, with the free electrons' part, is 0.20.", "For light polarised along a, the ε₂ of the transitions between bands is already over 1 at 0.3 eV, the lowest energy that is looked at, so no onset is given. A clear window, in which it stays under 1 just above the plasmon, is looked for only where the plasmon lies under 5 eV.", "At 633 nm, depending on the polarisation, it reflects 80% along a, 74% along b and 76% along c, a contrast of 6 points.", "The absorption of a small sphere of it in water has no strong, clear peak between 0.5 and 5 eV, but rises to 137 μm² per μm³ by 5 eV. The sphere's plasmon needs ε₁ near −3.5 and a small ε₂.", "From 0.46 eV to 1.10 eV, ε₁ is negative for one polarisation and positive for another. But to count as hyperbolic it has to be larger in size than ε₂ in both, and no such range is 0.05 eV wide. Within that stretch it comes nearest at 0.91 eV, where ε is −46 + 95i along a, 41 + 84i along b and 12 + 102i along c.", "The remaining notes are on the crystal's structure and ground state.", "Learned potentials relaxed some other structures of this formula and put them higher, and DFT didn't calculate them, so one may still be lower."]}, "run_times": {"this_property": ["r²SCAN single point with independent-particle optics (8 atoms, 336 k-points, 168-point k-mesh for the optics, 97 bands, k·p interpolation between the k-points): 78 s on 4 vCPUs (AMD EPYC)."]}}